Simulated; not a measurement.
{"formula": "Zr2Fe3Ni", "space_group": "P6_3/mmc", "property": "magnetocrystalline anisotropy and orbital moments", "method": {"name": "r²SCAN with spin–orbit coupling, in the projected form, by second variation, summed by tetrahedra, without the spins' canting", "program": "dft", "known_error": "On 20 ferromagnetic metals in our tests, given their measured structures and orders, it had the measured easy direction for 16 and the anisotropy constant within a factor of two for 10, but another order can reverse its sign. r²SCAN has no unique form for spins that can tilt. On 60 random magnets with small cells, in the DFT code but with smearing, older PAW data and coarser k-meshes, the spin–orbit part in its multicollinear form, which we trust less, differed from the projected form's by a median of 21%, and had the other sign for 6."}, "notes": ["The anisotropy is for 0 K, and includes the dipolar energy. We haven't tested the orbital moments against measurements.", "The remaining notes are on the crystal's structure and ground state.", "r²SCAN puts the magnetic metals Cr, Fe and Co too low in energy beside many of their compounds, so one that has been made can seem unstable, most of all where that element is among its competing phases.", "r²SCAN can give a metal moments that are too large, or that the real one lacks, and can choose the wrong order."], "caution": "The crystal's structure or ground state is in some doubt; see the notes after the results.", "values": {"anisotropy_constant_MJ_per_m3": 0.72, "anisotropy_energy_meV_per_magnetic_atom": 0.13, "easy_axis": "c", "direction_is_clear_of_the_k_point_error": true, "orbital_moments_μB": {"spins along c": {"Zr": -0.009, "Fe": 0.05}, "spins along a": {"Zr": -0.008, "Fe": 0.047}}}, "structure": {"cell": {"a": 4.948, "c": 8.241}, "sites": [["Zr", "4f", "1/3", "2/3", 0.0628], ["Fe", "6h", 0.831, 0.662, 0.25], ["Ni", "2a", 0, 0, 0]], "relaxed_in": "r²SCAN", "starting_structure": "a calculated one from the Alexandria database"}, "ground_state": {"method": "r²SCAN", "program": "dft", "energy_above_hull_meV_per_atom": 61, "magnetic_order": "antiferromagnetic", "kind_of_order_is_decided_in_this_method": false}, "notes_on_the_results": {"notes": ["In the calculated order, spins are parallel out to 4.29 Å, and opposed in all of the Fe–Fe pairs at 4.37 Å and in none at 4.95 Å. The real crystal's pattern can be another.", "Spin–orbit coupling is added to the collinear state by second variation. In r²SCAN the spin moments within atomic spheres are Zr ±0.21, Fe ±2.51 μB.", "The easy axis is c. Spins at right angles to it, along a, cost 0.131 meV per magnetic atom more, so K = 0.72 MJ/m³, to within about 0.02 from the k-points and how they are summed.", "In meV per magnetic atom, the energy along a less that along c is made of +0.223 from spin–orbit coupling in second variation with smearing, +0.007 from removing the smearing and −0.099 from the dipolar fields between the atoms (without a sample's shape). Half the change in each element's spin–orbit energy is Zr +0.071, Fe +0.194, Ni −0.044. That splits what two elements cause together equally between them, and would add up to the first part if second order were exact.", "Orbital moments are means over a site's atoms, projected on orthogonalised (Löwdin) atomic orbitals, in second variation, and positive where parallel to the atom's spin.", "The dipolar part is summed over the spin density of the run without spin–orbit coupling. It leaves out each atom's field on itself, taking an atom to be all the points that lie nearest to it. With touching spheres as the atoms, it would be −0.098 meV per magnetic atom, in place of −0.099.", "In its projected form, r²SCAN sees the spin density only along the direction that is being tested, so a tilt of the spins away from that direction has no exchange field. Symmetry lets the spins cant when they lie along some of these directions. The projected form leaves out the energy of that canting, which can exceed the whole anisotropy, and reverse its sign.", "The finest k-mesh has 8,640 points. The directions' energies are summed on it by tetrahedra, which have no smearing but converge more slowly with the k-mesh. The density, the spin and orbital moments and the elements' shares have a Gaussian smearing of 0.1 eV. The PAW data and the cutoff, of 561 eV, are the defaults of the DFT code.", "The remaining notes are on the crystal's structure and ground state.", "The magnetic order is undecided, since the lowest states are too close to rank with confidence."]}, "run_times": {"this_property": ["r²SCAN single point (12 atoms, 320 k-points, spin-polarised): 55 s on 4 vCPUs (Intel Xeon).", "NumPy and SciPy, dipolar sum over the spin density: 9 s on 4 vCPUs (Intel Xeon).", "r²SCAN single point with force-theorem magnetic anisotropy, continued from the converged state, 2 runs (12 atoms, 320 k-points, spin-polarised): 7.6 min (2,560-point k-mesh for the non-self-consistent bands) and 16 min (8,640-point k-mesh for the non-self-consistent bands) on 4 vCPUs (Intel Xeon).", "Together these used 1.7 vCPU-hours."]}}